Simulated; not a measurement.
{"formula": "PbICl", "space_group": "Pnma", "property": "large polarons", "method": {"name": "r²SCAN+rVV10, by Fröhlich's model and Feynman's solution of it, from the band masses, the Born charges and the vibrations at Γ, with the response to a field in r²SCAN", "program": "dft", "known_error": "In our tests on six simple semiconductors and halides, the electrons' coupling lay within 20% of the value that follows from measurements in five (listed by Devreese, arXiv:cond-mat/0004497) and was half of it in CuCl (whose measured phonon we took from memory), and holes, edges of d or f bands and compounds of Pb, Bi or Po weren't tested."}, "notes": ["Spin–orbit coupling is left out. Where an edge is made of the levels of Pb or I, other than s levels, it can change that carrier's mass severalfold, and the other values change with the mass.", "Masses are in electron masses, at the polar phonons' energy from each band edge, and α is the Fröhlich coupling. The model leaves out short-range forces, which can trap a carrier whatever its α.", "Here k is in the reciprocal vectors of the cell that is given.", "The remaining notes are on the crystal's structure and ground state.", "Without spin–orbit coupling, the gap in r²SCAN+rVV10 of a halide of Tl or Pb is typically about 10% too narrow.", "With spin–orbit coupling a gap in r²SCAN+rVV10 is usually too narrow, so it needn't be nearer the real one than the gap without."], "caution": "Some of these results are doubtful; see the notes after them.", "structure": {"cell": {"a": 8.177, "b": 4.59, "c": 9.634}, "sites": [["Pb", "4c", 0.2069, 0.25, 0.1237], ["I", "4c", 0.4689, 0.25, 0.8304], ["Cl", "4c", 0.3598, 0.25, 0.4405]], "relaxed_in": "r²SCAN+rVV10", "starting_structure": "a calculated one from the Materials Project"}, "values": {"electron_frohlich_coupling": null, "electron_polaron_binding_meV": null, "electron_polaron_mass_m_e": null, "hole_frohlich_coupling": null, "hole_polaron_binding_meV": null, "hole_polaron_mass_m_e": null, "mean_longitudinal_polar_phonon_meV": 17}, "ground_state": {"method": "r²SCAN+rVV10", "program": "dft", "energy_above_hull_meV_per_atom": 0, "magnetic_order": "none"}, "notes_on_the_results": {"notes": ["ε∞ is 6.62 and ε₀ is 68.4, and 1/ε∞ − 1/ε₀, as a mean over directions, is 0.135. The longitudinal polar modes that screen most lie between 12 and 25 meV.", "Electrons, at a point near k = (0.37, 0.24, 0): the conductivity mass is 0.38, and α uses ⟨√m⟩² = 0.43. Summed over the polar modes, α is 2.58, and with a mean phonon of 17 meV the length √(ħ/2mω) is 22.9 Å. The polaron is bound by 44.9 meV, and its mass is 0.71. With the band's anisotropy, the coupling is taken to add to the polaron's mass as α = 3.02 would in a round band. By direction and band, the masses run from about 0.19 to 0.81 or more, so one mass stands for them only roughly. None of these numbers for the electrons counts as a value, since in r²SCAN+rVV10 another valley at a point near k = (0.25, 0, 0.48), or a flat stretch of the band, lies within 0.05 eV of their edge, and the model leaves that out.", "Holes, at Γ: the conductivity mass is 1.8, and α uses ⟨√m⟩² = 1.9. Summed over the polar modes, α is 5.41, and with a mean phonon of 17 meV the length √(ħ/2mω) is 10.9 Å. The polaron is bound by 98.7 meV, and its mass is 11. With the band's anisotropy, the coupling is taken to add to the polaron's mass as α = 5.74 would in a round band. The polaron's mass is unsure, since at so strong a coupling it rises steeply with any error in α, and the carrier may trap itself. None of these numbers for the holes counts as a value, since in r²SCAN+rVV10 another valley at a point near k = (0.16, 0.44, 0.34), or a flat stretch of the band, lies within 0.05 eV of their edge, and the model leaves that out.", "The lowest vibration at Γ, at 14 cm⁻¹, is too near zero to tell whether the crystal would distort.", "The remaining notes are on the crystal's structure and ground state.", "Learned potentials relaxed some other structures of this formula and put them higher, and DFT didn't calculate them, so one may still be lower."]}, "run_times": {"this_property": ["r²SCAN+rVV10 finite-difference Γ-point phonons with their ground state (12 atoms, 45 k-points): 70 s on 16 vCPUs (Intel Xeon).", "r²SCAN DFPT permittivity and Born charges with their ground state (12 atoms, 45 k-points, further k-points of its own for the field's response): 21 s on 16 vCPUs (AMD EPYC).", "r²SCAN+rVV10 single point with band energies, 4 runs (12 atoms, 45 k-points): from 4 s (bands at 29 k-points) to 9 s (bands at 56 k-points) on 16 vCPUs, summing to 27 s.", "r²SCAN+rVV10 single point with band energies, 4 runs (12 atoms, 45 k-points): from 10 s (bands at 1 k-point) to 16 s (bands at 11 k-points) on 4 vCPUs (Intel Xeon), summing to 56 s.", "Together these used 35 vCPU-minutes."]}}